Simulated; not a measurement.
{"formula": "Bi2S3", "space_group": "Pnma", "property": "the elastic constants, and the bulk, shear and Young's moduli, in a hybrid", "method": {"name": "small strains in a hybrid, starting from the crystal as relaxed in r²SCANh", "program": "dft", "run_in": "r²SCANh", "as_run": ["The DFT code strained the relaxed crystal in r²SCANh. Its stresses are corrected for a coarse k-mesh by runs of r²SCAN."], "by_quantity": ["bulk modulus: r²SCANh, Hill's mean"], "in_general": "The crystal is strained slightly along each independent direction, in the hybrid that relaxed it and its own magnetic order. Each cell's atoms are relaxed on a coarse k-mesh, and r²SCAN's change of stress on a fine one corrects for that, except in a magnetic or correlated insulator, or where a strain nearly closes r²SCAN's gap. The moduli are Hill's means at 0 K. The DFT code relaxes the crystal and each strained cell's atoms, and gives the stresses. Our own scripts combine them and fit the constants."}, "notes": ["The DFT code strained the relaxed crystal in r²SCANh. Its stresses are corrected for a coarse k-mesh by runs of r²SCAN."], "caution": "Some of these results are doubtful; see the notes after them.", "values": {"bulk_modulus_in_GPa": 28, "shear_modulus_in_GPa": 14, "Young's_modulus_in_GPa": 36}, "structure": {"cell": {"a": 11.627, "b": 3.987, "c": 11.192}, "sites": [["Bi", "4c", 0.0213, 0.25, 0.1737], ["Bi", "4c", 0.3452, 0.25, 0.9669], ["S", "4c", 0.0478, 0.25, 0.628], ["S", "4c", 0.2102, 0.25, 0.3094], ["S", "4c", 0.3782, 0.25, 0.5568]], "relaxed_in": "r²SCANh", "starting_structure": "a measured one from the Crystallography Open Database"}, "notes_on_the_results": {"notes": ["Elastic constants in GPa (atoms relaxed under strains of about 1%, x along a and y in the plane of a and b): C₁₁ = 29.7, C₁₂ = 15.9, C₁₃ = 13.5, C₂₂ = 92.4, C₂₃ = 23.9, C₃₃ = 57.3, C₄₄ = 29.9, C₅₅ = 20.4, C₆₆ = 2.8.", "A polycrystal, by Hill's mean: bulk modulus 28.2 GPa, shear modulus 14.0 GPa, Young's modulus 36.0 GPa, Poisson's ratio 0.29. The crystal is so anisotropic that the mean is only a rough guide, since Reuss's and Voigt's bounds put the shear modulus between 9.0 and 19.0 GPa.", "Held at the hybrid's lattice and not its own, and with its atoms relaxed, r²SCAN gives a bulk modulus of 28.9 GPa and a shear modulus of 14.0 GPa."]}, "run_times": {"this_calculation": ["r²SCAN relaxation in a fixed cell for the elastic constants, 7 runs (20 atoms, 40 k-points): from 38 s (7 steps) to 89 s (6 steps) on 16 vCPUs, summing to 6.6 min.", "r²SCANh relaxation in a fixed cell for the elastic constants, 6 runs (20 atoms, 12 k-points, 5 steps): 7.0 to 13 min each on 16 vCPUs, summing to 54 min.", "r²SCAN single point for the elastic constants, 12 runs (20 atoms): from 10 s (12 k-points) to 18 s (40 k-points) on 4 vCPUs (AMD EPYC), summing to 2.8 min.", "Together these used 16 vCPU-hours."]}}